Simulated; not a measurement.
{"formula": "Ca2AlSbO6", "space_group": "P2_1/c", "property": "Seebeck coefficient against doping and temperature", "of": {"carriers": "electrons"}, "method": {"name": "Boltzmann equation at a constant relaxation time, on r²SCAN's bands with spin–orbit coupling", "program": "The DFT code and BoltzTraP2 26.3.1", "known_error": "In our only tests with gaps over 1 eV in r²SCAN, on three oxides and TiCoSb, whose gaps reach 2.2 eV, it fell short of all 14 measured coefficients, typically by a third."}, "notes": ["BoltzTraP2 interpolated the bands from 274 k-points that symmetry leaves distinct, and misses further points near the edges by about 1 meV.", "Each mass is that of one parabolic band with as many electrons and the same conductivity or Seebeck coefficient.", "The values without an axis are for grains of all orientations side by side. In so low a symmetry the axes are the conductivity's principal ones, which are found anew at each doping and temperature.", "While one sign of carrier conducts, the coefficient depends on how the relaxation time changes with energy, and not on its length. The second set of values has scattering in proportion to the density of states, which in doped crystals missed measurements by more, nearly always falling short, and sometimes had the wrong sign.", "The highest power factor is sought among the dopings of 10¹⁷ to 10²¹ per cm³ that give the coefficient the carriers' own sign, and leave the Fermi level within 0.5 eV of the gap.", "Doping only moves the Fermi level in the static crystal's bands, which is crude at 10²¹ per cm³. Phonon drag and polarons are left out, and whether the crystal can be so doped or so heated isn't calculated.", "The remaining notes are on the crystal's structure and ground state.", "The gap in r²SCAN is typically 20 to 30% too narrow, by our tests."], "caution": "Some of these results are doubtful; see the notes after them.", "structure": {"cell": {"a": 5.354, "b": 5.417, "c": 9.285, "beta": 125.07}, "sites": [["Ca", "4e", 0.2407, 0.0394, 0.7493], ["Al", "2a", 0, 0, 0], ["Sb", "2d", 0.5, 0, 0.5], ["O", "4e", 0.1662, 0.2148, 0.4601], ["O", "4e", 0.2464, 0.7075, 0.4603], ["O", "4e", 0.322, 0.0185, 0.2457]], "relaxed_in": "r²SCAN", "starting_structure": "a calculated one from the Alexandria database"}, "values": {"net_doping_per_cm3": [1e+18, 1e+19, 1e+20, 1e+21], "seebeck_coefficient_microvolt_per_K": {"300 K": [-410, -219, -72, null], "600 K": [-501, -305, -130, null], "900 K": [-555, -358, -174, null]}, "seebeck_coefficient_with_scattering_by_density_of_states_microvolt_per_K": {"300 K": [-359, -174, -45, null], "600 K": [-450, -256, -90, null], "900 K": [-502, -306, -126, null]}, "seebeck_coefficient_by_axis_microvolt_per_K": {"best conducting": {"300 K": [-410, -219, -72, null], "600 K": [-501, -305, -130, null], "900 K": [-555, -358, -173, null]}, "second": {"300 K": [-410, -218, -72, null], "600 K": [-501, -305, -130, null], "900 K": [-555, -358, -174, null]}, "third": {"300 K": [-410, -219, -72, null], "600 K": [-501, -306, -130, null], "900 K": [-556, -359, -174, null]}}, "conductivity_over_relaxation_time_1e18_per_ohm_m_s": {"300 K": [0.053, 0.52, 4.9, null], "600 K": [0.051, 0.5, 4.8, null], "900 K": [0.048, 0.48, 4.7, null]}, "conductivity_over_relaxation_time_by_axis_1e18_per_ohm_m_s": {"best conducting": {"300 K": [0.059, 0.58, 5.5, null], "600 K": [0.056, 0.56, 5.4, null], "900 K": [0.054, 0.54, 5.2, null]}, "second": {"300 K": [0.051, 0.51, 4.8, null], "600 K": [0.049, 0.49, 4.7, null], "900 K": [0.047, 0.47, 4.5, null]}, "third": {"300 K": [0.048, 0.48, 4.5, null], "600 K": [0.046, 0.46, 4.4, null], "900 K": [0.044, 0.44, 4.3, null]}}, "fermi_level_above_the_conduction_band_bottom_eV": {"300 K": [-0.06, 0.01, 0.14, null], "600 K": [-0.17, -0.05, 0.12, null], "900 K": [-0.31, -0.12, 0.1, null]}, "conductivity_mass_in_electron_masses": {"300 K": [0.53, 0.54, 0.57, null], "600 K": [0.56, 0.56, 0.59, null], "900 K": [0.58, 0.58, 0.61, null]}, "seebeck_mass_in_electron_masses": {"300 K": [0.52, 0.52, 0.54, null], "600 K": [0.53, 0.53, 0.54, null], "900 K": [0.54, 0.54, 0.55, null]}, "highest_power_factor_over_relaxation_time_1e10_W_per_m_K2_s": {"300 K": 3.0, "600 K": 8.2, "900 K": 15}, "doping_at_that_power_factor_per_cm3": {"300 K": 3e+19, "600 K": 9e+19, "900 K": 2e+20}, "seebeck_coefficient_at_that_power_factor_microvolt_per_K": {"300 K": -130, "600 K": -135, "900 K": -137}, "gap_of_these_bands_eV": 4.13}, "ground_state": {"method": "r²SCAN", "program": "dft", "energy_above_hull_meV_per_atom": 0, "magnetic_order": "none"}, "notes_on_the_results": {"notes": ["The bands have a gap of 4.13 eV, against a gap of 4.13 eV without spin–orbit coupling.", "Within 0.3 eV of their bottom, the conduction bands have minima at Γ (one valley).", "A null Seebeck coefficient at one doping is where the Fermi level would lie over 0.5 eV beyond the gap, which wasn't calculated."]}, "run_times": {"this_property": ["r²SCAN+SOC single point with band energies, 3 runs (20 atoms, 36 k-points): from 16 s (bands at 63 k-points) to 2.2 min (bands at 210 k-points) on 16 vCPUs, summing to 2.9 min.", "BoltzTraP2, band interpolation and Boltzmann transport (20 atoms, 17 bands, 274 irreducible k-points): 7 s on 4 vCPUs (AMD EPYC).", "BoltzTraP2, band interpolation and search for valleys (20 atoms, 17 bands, 274 irreducible k-points): 4 s on 4 vCPUs (AMD EPYC).", "Together these used 46 vCPU-minutes."]}}